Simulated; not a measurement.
{"formula": "BaIn2Ge2", "space_group": "P-3m1", "property": "Bader charges", "method": {"name": "r²SCAN, with Bader's analysis of the density", "program": "our DFT code", "known_error": "In our tests on over 100 crystals, our DFT code's and VASP's mean charges of an element differed by 0.01 e in the median, and by about 0.3 e at most, in perchlorates, where our DFT code's match a calculation with all the electrons."}, "notes": ["A Bader charge is not an oxidation state: in a salt it's usually smaller, and in an alloy it also counts how the atoms share the space.", "Our own script averages the atoms' charges, and gives any maximum of the density on a bond between two like atoms of a non-metal or metalloid to those atoms.", "Electrons between the atoms, as in an electride, count as an atom's unless the density has a maximum there."], "structure": {"cell": {"a": 4.559, "c": 7.921}, "sites": [["Ba", "1a", 0, 0, 0], ["In", "2d", "1/3", "2/3", 0.3674], ["Ge", "2d", "1/3", "2/3", 0.7346]], "relaxed_in": "r²SCAN", "starting_structure": "a calculated one from the Alexandria database"}, "values": {"mean_charges_e": {"Ba": 1.27, "In": 0.36, "Ge": -0.99}, "mean_basin_volumes_Å3": {"Ba": 28.5, "In": 25.9, "Ge": 31.1}}, "ground_state": {"method": "r²SCAN", "program": "our DFT code", "energy_above_hull_meV_per_atom": 0, "magnetic_order": "none"}, "run_times": {"this_property": ["Our DFT code, r²SCAN single point with Bader charges (5 atoms, 847 k-points): 14 s on 4 vCPUs (AMD EPYC)."]}}